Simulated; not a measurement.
{"formula": "Ca(AsF6)2", "space_group": "P-4m2", "property": "Bader charges", "method": {"name": "r²SCAN+rVV10, with Bader's analysis of the density", "program": "our DFT code", "known_error": "In our tests on over 100 crystals, our DFT code's and VASP's mean charges of an element differed by 0.01 e in the median, and by about 0.3 e at most, in perchlorates, where our DFT code's match a calculation with all the electrons."}, "notes": ["Sites are numbered by element in the order of the structure's list, and are given only where an element's atoms differ by 0.05 e or more.", "A Bader charge is not an oxidation state: in a salt it's usually smaller, and in an alloy it also counts how the atoms share the space.", "Our own script averages the atoms' charges, and gives any maximum of the density on a bond between two like atoms of a non-metal or metalloid to those atoms.", "The remaining notes are on the crystal's structure and ground state.", "The gap of a halide in r²SCAN+rVV10 is typically 25 to 35% too narrow, by our tests."], "values": {"mean_charges_e": {"Ca": 1.75, "As": 3.25, "F": -0.69}, "charges_of_unlike_sites_e": {"F1": -0.72, "F2": -0.65, "F3": -0.69}, "mean_basin_volumes_Å3": {"Ca": 11.8, "As": 5.1, "F": 14.5}}, "structure": {"cell": {"a": 5.281, "c": 7.47}, "sites": [["Ca", "1a", 0, 0, 0], ["As", "2g", 0, 0.5, 0.2522], ["F", "2g", 0, 0.5, 0.0123], ["F", "2g", 0, 0.5, 0.4778], ["F", "8l", 0.2269, 0.2619, 0.2347]], "relaxed_in": "r²SCAN+rVV10", "starting_structure": "a calculated one from the Materials Project"}, "ground_state": {"method": "r²SCAN+rVV10", "program": "our DFT code", "energy_above_hull_meV_per_atom": 42, "magnetic_order": "none"}, "notes_on_the_results": {"notes": ["The basins leave out 6% of the cell, where the density is under 0.001 electrons per bohr³.", "The remaining notes are on the crystal's structure and ground state.", "The crystal lies 42 meV per atom above another structure of this formula, one built by analogy with a form of MnAs₂F₁₂, in space group I-42d."]}, "run_times": {"this_property": ["Our DFT code, r²SCAN+rVV10 single point with Bader charges (15 atoms, 245 k-points): 19 s on 4 vCPUs (AMD EPYC)."]}}